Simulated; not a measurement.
{"formula": "BiZrO4", "space_group": "P-1", "property": "phonon spectrum", "method": {"name": "harmonic phonons by finite displacements in r²SCAN", "program": "The DFT code for the forces and phonopy 4.13 for the interpolation, with our own scripts for the force constants and sums", "known_error": "In our tests of r²SCAN on insulators without moments, the highest optical frequency at Γ, without any longitudinal shift, was typically 1.3% from the measured one (91 crystals) and the entropy at 298 K 1.2% (62), with nine in ten within about 6 and 4%, but one soft polar mode was 30% too low."}, "notes": ["The force constants are from frozen waves at 8 distinct wavevectors, on a superlattice that is at least 10 Å across.", "The LO–TO splitting is from Born charges and ε∞ found by perturbation theory with r²SCAN.", "The optical frequencies at Γ are without the shift of the longitudinal modes.", "The sums over the modes are given whether or not the crystal survives to each temperature, and leave out anharmonicity and thermal expansion.", "An instability between the calculated wavevectors could be missed, as could a weak one to a uniform strain.", "The Debye temperature is that of a Debye spectrum with the same mean frequency, and can lie far from the usual one, which rests on the sound waves.", "The dispersion's lines are in the reciprocal axes of the conventional cell, and run from Γ up to the wave that doubles the primitive cell. A point with * is interpolated, which is least sure for the lowest branches, and can make a real mode imaginary. At ζ = 0 the longitudinal modes have their shift for that direction.", "Wavevectors q are in the reciprocal axes of the conventional cell.", "The vibrations are calculated without spin–orbit coupling, which can shift them with such heavy atoms.", "The remaining notes are on the crystal's structure and ground state.", "The gap in r²SCAN is typically 20 to 30% too narrow, by our tests."], "caution": "The crystal's structure or ground state is in some doubt; see the notes after the results.", "values": {"has_imaginary_modes": false, "highest_frequency_cm-1": 734, "optical_frequencies_at_gamma_cm-1": [55, 72, 74, 84, 88, 98, 99, 100, 112, 124, 142, 151, 154, 156, 172, 174, 178, 186, 190, 200, 212, 218, 220, 225, 226, 238, 238, 245, 248, 268, 274, 280, 290, 290, 308, 314, 322, 325, 331, 354, 357, 374, 374, 383, 391, 403, 409, 417, 428, 432, 441, 448, 482, 496, 499, 500, 519, 541, 542, 555, 561, 575, 581, 601, 617, 624, 674, 712, 720], "highest_longitudinal_frequency_at_gamma_cm-1": 734, "frequencies_at_zone_boundary_cm-1": {"q = (0, 1/2, 0)": [28, 54, 57, 59, 73, 78, 86, 88, 95, 110, 112, 117, 138, 148, 152, 153, 162, 170, 175, 180, 185, 188, 199, 202, 219, 220, 227, 230, 240, 246, 258, 259, 265, 267, 275, 287, 289, 308, 315, 332, 343, 343, 345, 350, 360, 380, 391, 393, 410, 419, 425, 439, 444, 451, 475, 475, 497, 501, 513, 531, 540, 542, 563, 575, 587, 602, 605, 620, 649, 689, 713, 717], "q = (0, 0, 1/2)": [40, 44, 55, 60, 71, 89, 93, 96, 98, 103, 111, 127, 131, 138, 147, 149, 161, 165, 171, 176, 185, 198, 204, 206, 213, 218, 221, 229, 236, 241, 247, 252, 261, 270, 274, 288, 309, 311, 323, 337, 345, 350, 355, 361, 377, 378, 386, 398, 409, 416, 426, 430, 432, 452, 452, 486, 506, 509, 509, 513, 546, 547, 560, 566, 578, 605, 608, 639, 653, 680, 716, 726], "q = (1/2, 0, 0)": [49, 66, 69, 71, 72, 80, 84, 91, 98, 103, 106, 113, 122, 142, 144, 154, 158, 175, 183, 184, 187, 190, 203, 205, 213, 217, 220, 221, 227, 246, 250, 260, 261, 264, 276, 302, 311, 314, 320, 330, 341, 359, 363, 366, 377, 382, 394, 398, 412, 420, 426, 443, 450, 464, 468, 478, 482, 492, 502, 508, 530, 548, 560, 577, 587, 596, 618, 638, 647, 654, 716, 720], "q = (1/2, 1/2, 1/2)": [52, 57, 67, 71, 76, 83, 95, 100, 110, 110, 125, 130, 130, 146, 162, 163, 165, 172, 177, 184, 194, 196, 206, 208, 221, 221, 228, 232, 239, 241, 244, 254, 258, 268, 292, 293, 298, 306, 312, 317, 329, 347, 357, 376, 378, 385, 396, 397, 407, 410, 419, 429, 463, 465, 475, 477, 478, 496, 504, 507, 527, 533, 556, 557, 590, 606, 630, 641, 647, 652, 719, 720], "q = (0, 1/2, 1/2)": [55, 61, 65, 68, 78, 80, 83, 95, 107, 114, 118, 120, 135, 149, 150, 154, 155, 167, 173, 174, 186, 193, 199, 207, 211, 215, 220, 234, 241, 247, 247, 256, 259, 265, 267, 289, 294, 319, 327, 327, 333, 341, 353, 354, 364, 388, 403, 404, 413, 415, 424, 426, 444, 449, 475, 488, 495, 499, 505, 521, 534, 538, 565, 574, 583, 601, 619, 638, 648, 675, 713, 720], "q = (1/2, 0, 1/2)": [57, 62, 68, 71, 74, 78, 94, 100, 106, 117, 120, 124, 133, 138, 151, 158, 166, 168, 176, 177, 180, 197, 200, 206, 206, 221, 223, 236, 237, 241, 252, 261, 263, 271, 277, 295, 303, 308, 316, 323, 328, 358, 365, 368, 378, 388, 394, 403, 406, 411, 428, 444, 445, 459, 468, 474, 485, 498, 507, 510, 516, 534, 569, 575, 587, 588, 637, 638, 646, 649, 718, 718], "q = (1/2, 1/2, 0)": [61, 63, 68, 74, 74, 85, 86, 88, 99, 102, 107, 114, 120, 147, 152, 162, 169, 171, 180, 186, 188, 199, 203, 206, 219, 219, 228, 235, 237, 238, 248, 259, 262, 268, 280, 283, 307, 308, 318, 332, 341, 346, 357, 367, 375, 379, 400, 403, 412, 416, 421, 436, 454, 458, 474, 479, 484, 485, 503, 514, 531, 545, 555, 574, 586, 597, 622, 638, 649, 653, 718, 721]}, "dispersion_cm-1": {"(ζ, 0, 0)": {"ζ = 0": [0, 0, 0, 55, 72, 74, 85, 88, 99, 99, 107, 112, 127, 142, 151, 156, 161, 172, 174, 180, 186, 191, 200, 212, 218, 220, 225, 230, 238, 243, 245, 253, 271, 276, 280, 290, 306, 308, 322, 325, 326, 354, 357, 368, 374, 379, 391, 396, 409, 415, 424, 428, 432, 448, 476, 482, 498, 500, 519, 539, 542, 553, 555, 573, 581, 601, 612, 617, 652, 675, 712, 727], "ζ = 1/4*": [32, 48, 57, 70, 75, 81, 85, 93, 96, 99, 105, 112, 130, 136, 144, 149, 156, 167, 175, 183, 191, 196, 202, 208, 212, 217, 224, 229, 232, 252, 254, 259, 262, 274, 282, 288, 303, 316, 319, 325, 338, 346, 355, 368, 380, 390, 393, 401, 406, 413, 424, 437, 444, 453, 462, 474, 493, 505, 514, 525, 529, 550, 554, 579, 588, 594, 615, 627, 652, 664, 715, 724], "ζ = 1/2": [49, 66, 69, 71, 72, 80, 84, 91, 98, 103, 106, 113, 122, 142, 144, 154, 158, 175, 183, 184, 187, 190, 203, 205, 213, 217, 220, 221, 227, 246, 250, 260, 261, 264, 276, 302, 311, 314, 320, 330, 341, 359, 363, 366, 377, 382, 394, 398, 412, 420, 426, 443, 450, 464, 468, 478, 482, 492, 502, 508, 530, 548, 560, 577, 587, 596, 618, 638, 647, 654, 716, 720]}, "(0, ζ, 0)": {"ζ = 0": [0, 0, 0, 55, 72, 74, 85, 88, 99, 99, 112, 118, 124, 142, 151, 156, 159, 172, 175, 183, 186, 190, 200, 213, 220, 224, 225, 231, 238, 245, 246, 249, 273, 280, 280, 290, 291, 308, 322, 325, 330, 331, 354, 357, 374, 382, 391, 399, 409, 410, 428, 431, 441, 448, 476, 482, 499, 500, 519, 532, 542, 555, 561, 575, 581, 601, 609, 617, 639, 688, 712, 720], "ζ = 1/4*": [16, 32, 55, 59, 72, 74, 84, 85, 94, 103, 110, 123, 131, 144, 153, 154, 159, 171, 176, 182, 184, 193, 200, 213, 214, 219, 228, 232, 236, 246, 250, 257, 270, 273, 279, 285, 293, 308, 318, 326, 336, 338, 349, 356, 373, 381, 388, 390, 412, 416, 428, 434, 438, 452, 475, 480, 498, 501, 519, 526, 539, 552, 564, 575, 583, 603, 606, 619, 645, 688, 713, 719], "ζ = 1/2": [28, 54, 57, 59, 73, 78, 86, 88, 95, 110, 112, 117, 138, 148, 152, 153, 162, 170, 175, 180, 185, 188, 199, 202, 219, 220, 227, 230, 240, 246, 258, 259, 265, 267, 275, 287, 289, 308, 315, 332, 343, 343, 345, 350, 360, 380, 391, 393, 410, 419, 425, 439, 444, 451, 475, 475, 497, 501, 513, 531, 540, 542, 563, 575, 587, 602, 605, 620, 649, 689, 713, 717]}, "(0, 0, ζ)": {"ζ = 0": [0, 0, 0, 55, 72, 74, 87, 88, 98, 99, 101, 112, 125, 142, 151, 155, 156, 172, 175, 186, 188, 191, 200, 217, 218, 220, 225, 226, 238, 241, 245, 251, 272, 275, 280, 290, 308, 310, 322, 322, 325, 354, 357, 374, 374, 381, 391, 397, 404, 409, 420, 428, 436, 448, 468, 482, 499, 500, 519, 539, 542, 542, 555, 566, 581, 601, 617, 624, 661, 684, 712, 726], "ζ = 1/4*": [23, 30, 54, 57, 74, 76, 88, 93, 95, 99, 108, 119, 126, 140, 148, 151, 163, 166, 172, 185, 188, 194, 200, 209, 216, 220, 223, 230, 236, 242, 245, 254, 266, 270, 277, 292, 308, 313, 321, 328, 337, 348, 354, 372, 376, 378, 387, 397, 403, 415, 421, 429, 434, 448, 462, 484, 501, 504, 517, 523, 540, 551, 556, 572, 575, 603, 612, 632, 658, 682, 714, 726], "ζ = 1/2": [40, 44, 55, 60, 71, 89, 93, 96, 98, 103, 111, 127, 131, 138, 147, 149, 161, 165, 171, 176, 185, 198, 204, 206, 213, 218, 221, 229, 236, 241, 247, 252, 261, 270, 274, 288, 309, 311, 323, 337, 345, 350, 355, 361, 377, 378, 386, 398, 409, 416, 426, 430, 432, 452, 452, 486, 506, 509, 509, 513, 546, 547, 560, 566, 578, 605, 608, 639, 653, 680, 716, 726]}}, "density_of_states": {"bin_width_cm-1": 40, "percent_of_modes": [0, 7, 8, 7, 9, 9, 8, 6, 6, 6, 6, 5, 6, 4, 4, 3, 3, 2, 1]}, "mean_frequency_cm-1": 322, "mean_frequency_by_element_cm-1": {"Bi": 128, "Zr": 212, "O": 398}, "debye_temperature_of_the_mean_frequency_K": 618, "widest_gap_cm-1": 14, "branch_groups": [{"branches": 70, "range_cm-1": [0, 698], "kinetic_energy_percent": {"O": 66, "Bi": 17, "Zr": 17}}, {"branches": 2, "range_cm-1": [712, 734], "kinetic_energy_percent": {"O": 97}}], "zero_point_energy_meV_per_atom": 59.9, "vibrational_free_energy_meV_per_atom": {"50 K": 60, "100 K": 58, "200 K": 47, "298 K": 28, "600 K": -66, "1000 K": -248}, "vibrational_entropy_J_per_K_mol_atoms": {"50 K": 1.8, "100 K": 6.0, "200 K": 14.6, "298 K": 21.9, "600 K": 37.2, "1000 K": 49.5}, "isochoric_heat_capacity_J_per_K_mol_atoms": {"50 K": 3.6, "100 K": 8.8, "200 K": 16.2, "298 K": 19.9, "600 K": 23.4, "1000 K": 24.4}, "isochoric_specific_heat_at_298_K_J_per_g_K": 0.328, "mean_on_site_force_constant_N_per_m": {"Bi": 309, "Zr": 307, "O": 174}, "rms_displacement_along_one_axis_at_298_K_Å": {"Bi": 0.072, "Zr": 0.069, "O": 0.089}, "rms_displacement_along_one_axis_at_0_K_Å": {"Bi": 0.03, "Zr": 0.034, "O": 0.058}, "rms_displacement_by_axis_at_298_K_Å": {"Bi": {"a": 0.071, "b": 0.074, "c": 0.071}, "Zr": {"a": 0.067, "b": 0.072, "c": 0.068}, "O": {"a": 0.085, "b": 0.091, "c": 0.09}}}, "structure": {"cell": {"a": 5.372, "b": 7.734, "c": 7.728, "alpha": 95.27, "beta": 88.66, "gamma": 94.99}, "sites": [["Bi", "2i", 0.2242, 0.3334, 0.1807], ["Bi", "2i", 0.2492, 0.8669, 0.1423], ["Zr", "2i", 0.2647, 0.3551, 0.6748], ["Zr", "2i", 0.3023, 0.8412, 0.6083], ["O", "2i", -0.0032, 0.0981, 0.2158], ["O", "2i", 0.0595, 0.7931, 0.4032], ["O", "2i", 0.1145, 0.3084, 0.9236], ["O", "2i", 0.1038, 0.5868, 0.6895], ["O", "2i", 0.4447, 0.1005, 0.6409], ["O", "2i", 0.4191, 0.3391, 0.426], ["O", "2i", 0.4048, 0.5802, 0.1799], ["O", "2i", 0.4972, 0.8377, 0.8648]], "relaxed_in": "r²SCAN", "starting_structure": "a calculated one from the Materials Project"}, "ground_state": {"method": "r²SCAN", "program": "dft", "energy_above_hull_meV_per_atom": 44, "magnetic_order": "none"}, "notes_on_the_results": {"notes": ["The zone's boundary is listed only where a wave doubles the cell. The softest mode there has 59% of its kinetic energy on Bi, 26% on Zr and 15% on O. O moves furthest.", "The remaining notes are on the crystal's structure and ground state.", "The crystal's relaxation moved far from the starting structure.", "Learned potentials relaxed some other structures of this formula and put them higher, and DFT didn't calculate them, so one may still be lower."]}, "run_times": {"this_property": ["r²SCAN single point, 334 runs: from 12 s (24 atoms, 96 k-points) to 90 s (48 atoms, 48 k-points) on 16 vCPUs, summing to 4.5 h.", "r²SCAN DFPT permittivity and Born charges with their ground state (24 atoms, 72 k-points, further k-points of its own for the field's response): 38 s on 16 vCPUs (AMD EPYC).", "phonopy, phonon spectrum and thermal properties from given force constants (24 atoms): 12 s on 4 vCPUs (AMD EPYC).", "phonopy, phonon density of states from given force constants (24 atoms): 5 s on 4 vCPUs (AMD EPYC).", "phonopy, phonon dispersion from given force constants (24 atoms): 3 s on 4 vCPUs (AMD EPYC).", "Together these used 72 vCPU-hours."]}}